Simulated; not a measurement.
{"formula": "Sr2Mn3As2O2", "space_group": "I4/mmm", "property": "surface energy and work function", "of": {"face": "(0 0 1)", "terminations": ["As, with 2 Mn at 1.51 Å beneath it as cut", "Sr, with MnO2 at 1.64 Å beneath it as cut"]}, "method": {"name": "r²SCAN on a slab", "program": "dft", "known_error": "In our r²SCAN tests on four faces of Fe and Ni, work functions were 0.25 to 1.0 eV too low, and Fe's mean surface energy matched measurement; other magnets' are untested."}, "notes": ["The slab was started in the crystal's magnetic order, and no other was tried at the face.", "The surface stress is rough: in our test on one face of a metal, it went from 0.8 to 1.9 N/m with the mesh and the thickness.", "The moments are sizes, for each element's outermost atoms, however deep those lie. Each is within a sphere whose radius is about 0.4 of its atom's shortest bond, so a change in that bond at the face changes the value by that alone.", "The cut breaks 23.6 Sr–As (3.30 Å) bonds per nm², besides 5.9 Mn–As (3.20 Å) contacts, for the two new faces together.", "The slab's two sides differ, so its energy and stress are their means, and any pair of numbers is in the order of the terminations.", "The slab is bare and stoichiometric. A learned potential (PET-OMat) chose its cut and starting positions, from which r²SCAN relaxed it, with its middle held. A reconstruction may have been missed, and no other thickness was tried.", "The remaining notes are on the crystal's structure and ground state.", "r²SCAN can give a metal moments that are too large, or that the real one lacks, and can choose the wrong order.", "r²SCAN's large moments on Mn made several metals' volumes over 5% too large in our tests."], "caution": "Some of these results are doubtful; see the notes after them.", "values": {"mean_surface_energy_J_per_m2": 1.29, "work_function_eV": [5.53, 2.81], "mean_tensile_surface_stress_averaged_over_directions_N_per_m": 0.5, "outer_atoms_move_out_from_slab_middle_A": [{"As": -0.29}, {"Sr": -0.04}], "moment_within_spheres_of_topmost_atoms_μB": [{"Mn": 3.7}, {"Mn": 3.7}], "their_moment_within_spheres_in_the_crystal_μB": [{"Mn": 3.87}, {"Mn": 3.85}]}, "structure": {"cell": {"a": 4.113, "c": 18.816}, "sites": [["Sr", "4e", 0, 0, 0.4129], ["Mn", "2a", 0, 0, 0], ["Mn", "4d", 0, 0.5, 0.25], ["As", "4e", 0, 0, 0.1699], ["O", "4c", 0, 0.5, 0]], "relaxed_in": "r²SCAN", "starting_structure": "a calculated one from the Materials Project", "slab": {"atoms": 18, "thickness_A": 18.8, "surface_cell": {"a": 4.1, "b": 4.12, "gamma": 90.0}}}, "ground_state": {"method": "r²SCAN", "program": "dft", "energy_above_hull_meV_per_atom": 0, "magnetic_order": "antiferromagnetic"}, "notes_on_the_results": {"notes": ["Those differ slightly, which adds to the error of any difference between the runs, and can by itself fail a check.", "Another cut of this face gives 0.98 J/m², as the mean of its two sides.", "The remaining notes are on the crystal's structure and ground state.", "In its magnetic order, a distortion strains the crystal by up to 0.2%, which is averaged out in the structure that is given."]}, "run_times": {"this_property": ["The learned potential PET-OMat, first guess at the structure, which DFT may not use (18 atoms): 10 s on 4 vCPUs (AMD EPYC).", "The learned potential PET-OMat, screening and relaxations of candidate slabs, 5 runs: from 42 s (at most 96 atoms, 1 face) to 2.6 min (at most 96 atoms, 12 faces) on 16 vCPUs (AMD EPYC), summing to 7.1 min.", "r²SCAN relaxation in a fixed cell, 3 runs (spin-polarised, cell with vacuum): from 69 s (18 atoms, 81 k-points, 6 steps) to 23 min (72 atoms, 14 k-points, 14 steps) on 16 vCPUs (AMD EPYC), summing to 31 min.", "r²SCAN relaxation in a fixed cell (90 atoms, 14 k-points, spin-polarised, cell with vacuum, 10 steps): 13 min on 32 vCPUs (AMD EPYC).", "r²SCAN single point, 8 runs (spin-polarised): from 73 s (18 atoms, 784 k-points) to 15 min (90 atoms, 30 k-points, cell with vacuum) on 16 vCPUs (AMD EPYC), summing to 48 min.", "r²SCAN relaxation in a fixed cell (36 atoms, 49 k-points, spin-polarised, cell with vacuum, 6 steps): 22 min on 16 vCPUs (AMD EPYC).", "r²SCAN single point (36 atoms, 100 k-points, spin-polarised, cell with vacuum): 16 min on 16 vCPUs (AMD EPYC).", "Together these used 40 vCPU-hours.", "These runs were for 5 cuts of its faces together."]}}